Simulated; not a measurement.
{"step": "HCHO* → CH2* + O*", "face": "Mo(110)", "about": "Part of a network of reactions for the thermal atomic layer deposition of Mo on itself. The slab was cut from the crystal at rev-vdW-DF2's lattice (a = 3.149 Å), and is 6.7 Å thick, with its lowest 50% of atoms held. In rev-vdW-DF2's tests of this slab with Cl, CO and an adatom, a finer k-mesh than the energies' moved an energy of adsorption by up to 0.03 eV (1.5%), a wider cell (where the site was the same) by 0.02 eV (0.8%), and more held layers by 0.02 eV (0.9%), where the percentages are of those energies' mean size. ", "method": "Plane-wave PAW DFT in our DFT code. rev-vdW-DF2 made the structures and vibrations, from starts that learned potentials proposed, and r²SCAN+rVV10, optB88-vdW and RPBE are single points on those structures. optB88-vdW is close kin to rev-vdW-DF2, so their agreement shows little, and RPBE has no dispersion, so it binds large fragments too weakly. A star marks what is adsorbed. Each fragment is alone in its cell on a clean face, where a film that grows is crowded and rough. Energies are electronic, with no zero-point energy unless they say so. The slab is Mo64, with its lowest 32 atoms held, in a cell of 1.12 nm² by 22.5 Å, with a dipole correction. Its k-mesh is 2×2 shifted for structures and 3×3 for energies, which are extrapolated from a Gaussian smearing of 0.2 eV. Each energy had a search for lower electronic states. rev-vdW-DF2's also tested for a magnet, and the other methods have spin only where it found one. Wavenumbers are with the slab held still, so by the reduced mass the stretch of a bond to one of its atoms is too low, by up to about half where that atom is much the lighter. Reactants and products are each at their lowest found, and apart, from runs that aren't among those timed here. Free molecules and solids were relaxed in rev-vdW-DF2 too, in cells and meshes of their own, and each method has one cutoff for them and the slab. Atoms count as bonded within 1.22 times the sum of their covalent radii plus 0.1 Å, and hollows of different stacking aren't told apart.", "search": "The learned potential PET-MAD began 18 scans and 40 guesses with the bonds half made, and refined the lowest, which it also tried at 24 other places. Another learned potential climbed from 32 copies of the lowest tops. DFT tried 2 of the lowest paths, and a lower one may exist. Moves between sites and conformers are taken to be faster than the step. One calculator jumped between all these structures, which is the likely cause of any warning on its trajectory's energy.", "known_errors": ["Against 15 barriers of small molecules on Ru, Rh, Ir and NiAl, derived from measurements (three are those of functionals that match molecular beams, one of them RPBE), the mean absolute error was 0.41 eV (46% of the mean size) in rev-vdW-DF2, 0.50 (55%) in r²SCAN+rVV10, 0.35 (39%) in optB88-vdW and 0.16 (18%) in RPBE. On average rev-vdW-DF2 put the 7 from the gas 0.56 eV (77%) too low, the 5 splittings on the surface 0.29 eV (31%) too low and the 3 recombinations 0.28 eV (22%) too high. In rev-vdW-DF2, 29 differences between them of over 0.2 eV (0.87 on average) were 58% off, and 86% had the right sign. So rev-vdW-DF2 missed our pass mark (0.2 eV and 25%, with differences under 50% off and 85% right in sign). RPBE met it. Trends between faces are barely tested. No measured case had a halogen, a precursor or a large ligand, or was on Mo or a silicide.", "A random 162 steps were searched again on PET-MAD alone, about three times as hard and from another seed. In rev-vdW-DF2 its top was over 0.1 eV lower (about 14% of a typical barrier) in 24, and that much higher in 11. Only 10 of the lower ones were converged saddles that lead to the products, and those were at most 0.5 eV lower.", "As a test of the program alone, VASP made r²SCAN+rVV10 single points on the same structures for 1099 steps of smaller fragments without spin. Its barriers differed from our DFT code's by a mean 0.004 eV (0.6% of their mean size), and by at most 0.03."], "outcome": "The top is a saddle that was converged on DFT's forces, with a negative curvature along its mode. DFT relaxations from its two sides gave the structures before and after it. Those could stop at 0.05 eV/Å, so either may be a shelf and no true minimum.", "top_above_the_reactants_eV": {"rev-vdW-DF2": 0.41, "r²SCAN+rVV10": 0.47, "optB88-vdW": 0.39, "RPBE": 0.42, "range": "0.08 eV, 19% of their mean size (0.08 eV without RPBE)"}, "top_above_the_free_molecule_eV": {"rev-vdW-DF2": -1.98, "r²SCAN+rVV10": -2.21, "optB88-vdW": -1.94, "RPBE": -1.14, "range": "1.07 eV, 59% of their mean size (0.27 eV without RPBE)", "signs": "agree"}, "reaction_energy_eV": {"rev-vdW-DF2": -1.52, "r²SCAN+rVV10": -1.65, "optB88-vdW": -1.54, "RPBE": -1.5, "range": "0.15 eV, 10% of their mean size (0.13 eV without RPBE)", "signs": "agree"}, "rates": {"about": "By transition-state theory, at kT/h over the highest in free energy of the top and the two sides, with no tunnelling, diffusion or count of equivalent paths. Where two fragments meet, a constant is per site, and is to be multiplied by both coverages. The adsorbate's atoms vibrate harmonically on a rigid slab, with imaginary modes and those under 50 cm⁻¹ raised to that, which understates the entropy of what is loosely bound.", "°C": [200, 300, 400], "forward": {"rev-vdW-DF2_zero_point_change_to_the_top_eV": -0.07, "rev-vdW-DF2_prefactor_over_the_top_at_300_°C_per_s": "1.0e+13", "log10_rate_constant_per_s": {"rev-vdW-DF2": [9.3, 10.0, 10.5], "r²SCAN+rVV10": [8.7, 9.5, 10.1], "optB88-vdW": [9.5, 10.1, 10.6], "RPBE": [9.1, 9.9, 10.4], "range": [0.8, 0.6, 0.5], "range_without_RPBE": [0.8, 0.6, 0.5]}}, "backward": {"rev-vdW-DF2_zero_point_change_to_the_top_eV": 0.04, "rev-vdW-DF2_prefactor_over_the_top_at_300_°C_per_s": "2.6e+12", "log10_rate_constant_per_s": {"rev-vdW-DF2": [-8.6, -4.9, -2.4], "r²SCAN+rVV10": [-10.6, -6.6, -3.8], "optB88-vdW": [-8.5, -4.9, -2.3], "RPBE": [-8.4, -4.8, -2.3], "range": [2.2, 1.8, 1.5], "range_without_RPBE": [2.1, 1.7, 1.5]}}, "from_the_gas": {"about": "Of an ideal gas that is trapped at every collision, and then either leaves or takes this step, on 15 sites a nm².", "collisions_per_site_and_s_at_10_Pa": [15000.0, 13000.0, 12000.0], "log10_chance_per_collision": {"rev-vdW-DF2": [0.0, 0.0, 0.0], "r²SCAN+rVV10": [0.0, 0.0, 0.0], "optB88-vdW": [0.0, 0.0, 0.0], "RPBE": [0.0, 0.0, 0.0], "range": [0.0, 0.0, 0.0], "range_without_RPBE": [0.0, 0.0, 0.0]}}}, "in_rev-vdW-DF2": {"apart": {"HCHO*": "C to 3 Mo; H to 1 Mo; O to 2 Mo", "CH2*": "C to 3 Mo; H to 1 Mo", "O*": "O to 3 Mo"}, "along_the_path": {"before": {"eV_against_the_top_on_the_structures_mesh": -0.42, "parting_C1–O4_Å": 1.44, "bonded": "C to 3 Mo; H to 1 Mo; O to 2 Mo"}, "top": {"eV_against_the_top_on_the_structures_mesh": 0.0, "parting_C1–O4_Å": 1.9, "bonded": "C to 3 Mo; H to 1 Mo; O to 2 Mo"}, "after": {"eV_against_the_top_on_the_structures_mesh": -1.88, "parting_C1–O4_Å": 2.9, "bonded": "C to 3 Mo; H to 1 Mo; O to 3 Mo"}}, "at_the_top": {"bonds_to_the_slab_Å": {"C1–Mo(s)": [2.2, 2.26, 2.59], "H2–Mo(s)": [2.05], "O4–Mo(s)": [1.98, 2.1]}, "own_bonds_Å": {"C1–H2": 1.15, "C1–H3": 1.1}, "bader_charge_e": -1.26, "bader_charges_e": {"C1": -0.44, "H2": 0.01, "H3": 0.1, "O4": -0.93}, "work_function_eV": {"clean": 4.84, "with_it": 4.67}, "d_band_centre_of_the_bonded_atoms_when_clean_eV": -0.21, "largest_move_of_a_slab_atom_Å": 0.1, "wavenumbers_cm-1": "490i 144 280 316 451 506 557 735 897 1404 2477 3016", "structure_Å": "C1 0.00 0.00 1.67; H2 1.02 0.40 1.99; H3 -0.52 -0.13 2.62; O4 0.72 -1.75 1.54; Mo(s) -0.59 -1.95 0.07; Mo(s) -1.40 0.61 0.09; Mo(s) 1.34 0.71 0.00; Mo(s) 2.21 -1.95 0.09"}}, "notes": ["No barrier was sought between the gas and its adsorbed state."], "run_times": ["a search for a fragment's poses with the learned potential PET-MAD (68 atoms): 79 s on 16 vCPUs (AMD EPYC).", "a search for a step's saddles with the learned potential PET-MAD (68 atoms): 536 s on 16 vCPUs (AMD EPYC).", "rev-vdW-DF2 search for a saddle and its ends in our DFT code, with the learned potential PET-MAD choosing the steps (68 atoms): 489 s on 16 vCPUs (AMD EPYC).", "rev-vdW-DF2 relaxation of a slab in our DFT code (64 atoms): 29 s on 16 vCPUs (AMD EPYC).", "rev-vdW-DF2 single point on a slab in our DFT code, with a search for lower electronic states, 3 runs (64 to 68 atoms): 19 to 320 s each on 16 vCPUs (AMD EPYC).", "r²SCAN+rVV10 single point on a slab in our DFT code, with a search for lower electronic states, 2 runs (64 to 68 atoms): 123 to 152 s each on 16 vCPUs (AMD EPYC).", "optB88-vdW single point on a slab in our DFT code, with a search for lower electronic states, 2 runs (64 to 68 atoms): 37 to 40 s each on 16 vCPUs (AMD EPYC).", "RPBE single point on a slab in our DFT code, with a search for lower electronic states, 2 runs (64 to 68 atoms): 32 to 50 s each on 16 vCPUs (AMD EPYC).", "searches for saddles and their ends with a learned potential, and not DFT (68 atoms): 13 s on one shared H100.", "rev-vdW-DF2 force constants of an adsorbate by finite differences in our DFT code (68 atoms): 286 s on 16 vCPUs (AMD EPYC)."]}